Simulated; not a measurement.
{"formula": "PbCuAsS3", "space_group": "Pmn2_1", "property": "relaxed structure and ground state", "method": {"name": "PBE", "program": "VASP 6.6.1", "in_general": "The crystal is relaxed with density functional theory in VASP, a plane-wave PAW code, using PBE, a GGA functional, with spin. DFT starts from a learned potential's guess (PET-MAD or PET-OMat) where that lies near the starting structure, and from the starting structure too where the guess goes far. A few collinear magnetic orders are tried wherever a moment survives, and the relaxation keeps the starting symmetry unless such an order lowers it. All this is at 0 K, for perfectly ordered crystals, without zero-point energy, spin–orbit coupling, a Hubbard U or long-range dispersion forces. VASP gives the energies, forces and stresses, and our own optimiser moves the atoms and the cell, with the stress corrected for the finite cutoff.", "caveats": ["Spin–orbit coupling, which is left out, may narrow or close this gap. In our tests on 186 insulators with lead, pooled over methods from PBE and r²SCAN to hybrids and G₀W₀, it took 0.3 eV off the gap in the median, and up to 1.4."]}, "structure": {"cell": {"a": 7.701, "b": 8.214, "c": 9.066}, "sites": [["Pb", "2a", 0, 0.0448, 0], ["Pb", "2a", 0, 0.422, 0.3135], ["Cu", "4b", 0.2379, 0.2238, 0.7327], ["As", "2a", 0, 0.0006, 0.4663], ["As", "2a", 0, 0.565, 0.8854], ["S", "2a", 0, 0.2469, 0.5852], ["S", "2a", 0, 0.7153, 0.104], ["S", "4b", 0.224, 0.0488, 0.3041], ["S", "4b", 0.2267, 0.3919, 0.9394]], "relaxed_in": "PBE", "starting_structure": "a measured one from the Crystallography Open Database", "before_relaxation": {"space_group": "Pmn2_1", "cell": {"a": 7.634, "b": 8.076, "c": 8.737}, "sites": [["Pb", "2a", 0, 0.0537, 0], ["Pb", "2a", 0, 0.421, 0.3134], ["Cu", "4b", 0.2411, 0.2257, 0.7348], ["As", "2a", 0, 0.0041, 0.4646], ["As", "2a", 0, 0.5632, 0.8809], ["S", "2a", 0, 0.2515, 0.5863], ["S", "2a", 0, 0.722, 0.0997], ["S", "4b", 0.2247, 0.0587, 0.3013], ["S", "4b", 0.2294, 0.3958, 0.9507]]}}, "values": {"volume_Å3_per_atom": 23.9, "density_g_per_cm3": 5.12, "formation_energy_eV_per_atom": -0.315, "band_gap_eV": 0.81, "least_direct_gap_eV": 0.83, "magnetic_order": "none"}, "measured": ["Measured at an unlisted temperature: a = 7.634 Å, b = 8.076 Å and c = 8.737 Å (Edenharter et al., Zeitschrift für Kristallographie 131, 397, 1970; COD 9008199). The relaxed volume is 6.5% larger. In the measured cell, the relaxed fractional coordinates put every atom within 0.10 Å of its measured place."], "notes_on_the_results": {"notes": ["Relaxed PbCuAsS₃: space group Pmn2_1, 24 atoms in the primitive cell, 23.90 Å³ per atom, 5.12 g/cm³", "Neighbours: Pb1 has 7 S (3 at 2.87, 2 at 3.25 and 2 at 3.39 Å) and 2 Cu at 3.38 Å. Pb2 has 4 S (2 at 2.84, 1 at 2.85 and 1 at 3.07 Å) [PbS₄, all to one side, with angles of 80, 86, 96 and 159°; 2 more S at 3.52 Å]. Cu has 4 S at 2.28 to 2.38 Å and 1 Pb at 3.38 Å [CuS₄ tetrahedron, angles 103 to 113°]. As1 and As2 have 3 S at 2.29 to 2.33 Å [AsS₃ trigonal pyramid]. S1 has 2 Cu at 2.28 Å, 1 As at 2.29 Å and 1 Pb at 2.85 Å. S2 has 1 As at 2.33 Å, 2 Cu at 2.38 Å and 2 Pb at 2.87 and 3.07 Å. S3 and S4 have 1 As at 2.30 Å, 1 Cu at 2.33 to 2.35 Å (As–S–Cu 96 to 103°) and 2 Pb (1 at 2.84 to 2.87 and 1 at 3.25 to 3.39 Å). The shortest Cu–Cu distance is 3.66 Å.", "Formation energy: −0.315 eV per atom, from fcc Pb (space group Fm-3m), fcc Cu (space group Fm-3m), grey As (space group R-3m) and orthorhombic S₈ (space group Fddd).", "Magnetism: no moments survive from a start with parallel spins.", "Band gap (PBE): 0.81 eV, indirect, from Γ to a point near k = (0, 0.2, 0). At their nearest, the two edges' k-points lie 0.15 Å⁻¹ apart. The least direct gap is 0.83 eV, at a point near k = (0, 0.13, 0). Spin–orbit coupling, which is left out, may narrow or close this gap. In our tests on 186 insulators with lead, pooled over methods from PBE and r²SCAN to hybrids and G₀W₀, it took 0.3 eV off the gap in the median, and up to 1.4. Here k is in the reciprocal axes of the conventional cell."]}, "run_times": {"this_calculation": ["The learned potential PET-MAD, first guess at the structure, which DFT may not use (24 atoms): 19 s on 4 vCPUs (AMD EPYC).", "VASP, PBE single point, 3 runs (24 atoms): from 80 s (8 k-points, spin-polarised, light settings) to 2.3 min (36 k-points) on 32 vCPUs, summing to 6.0 min.", "The learned potential PET-OMat, finite-difference Hessian to precondition DFT's relaxation (24 atoms): 20 s on 4 vCPUs (Intel Xeon).", "VASP, PBE relaxation (24 atoms, 3×3×3 k-mesh, 4 steps): 3.1 min on 32 vCPUs (Intel Xeon).", "VASP, PBE single point with band energies (24 atoms, 36 k-points, bands at 98 k-points): 9.7 min on 32 vCPUs (AMD EPYC).", "Together these used 10 vCPU-hours."]}}